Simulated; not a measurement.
{"formula": "HfRhIrIn", "space_group": "I-4m2", "property": "plasma frequency and Fermi velocity", "method": {"name": "r²SCAN", "program": "The DFT code and BoltzTraP2 26.3.1", "known_error": "In our tests on 28 metals, its plasma frequencies missed the measured ones by 13% in the median and were mostly too high, most of all in the magnets Fe and FeSn, at 1.7 and 2.6 times the measured."}, "notes": ["BoltzTraP2 interpolated the bands from 288 irreducible k-points. The sums over the Fermi surface are at 300 K, without spin–orbit coupling. The plasma frequency is Drude's, unscreened. All electrons are taken to have one mean free path λ, which isn't calculated. Correlations that make electrons heavier are left out."], "caution": "Some of these results are doubtful; see the notes after them.", "structure": {"cell": {"a": 4.34, "c": 7.114}, "sites": [["Hf", "2a", 0, 0, 0], ["Rh", "2c", 0, 0.5, 0.25], ["Ir", "2d", 0, 0.5, 0.75], ["In", "2b", 0, 0, 0.5]], "relaxed_in": "r²SCAN", "starting_structure": "a calculated one from the Open Quantum Materials Database"}, "values": {"plasma_frequency_eV": 4.95, "rms_fermi_velocity_1e5_m_per_s": 8.24, "resistivity_times_mean_free_path_1e-16_ohm_m2": 16.8, "lowest_plasma_frequency_eV": 1.91, "highest_plasma_frequency_eV": 8.14, "resistivity_times_mean_free_path_along_best_axis_1e-16_ohm_m2": 6.29, "resistivity_times_mean_free_path_along_worst_axis_1e-16_ohm_m2": 99.4}, "ground_state": {"method": "r²SCAN", "program": "dft", "energy_above_hull_meV_per_atom": 0, "magnetic_order": "none"}, "notes_on_the_results": {"notes": ["The plasma frequency is 1.91 eV in the ab plane and 8.14 along c, with a root mean square of 4.95. On their own k-mesh, these sums have 0.23 states per eV and atom at the Fermi level.", "The resistivity times λ is 99.4 × 10⁻¹⁶ Ω m² in the ab plane and 6.29 along c, with a harmonic mean of 16.8.", "Its free electrons move almost only along one direction. Such a metal often opens a gap by a Peierls distortion, which needs a larger cell or less symmetry than the relaxation allows."]}, "run_times": {"this_property": ["r²SCAN single point with band energies, 3 runs (4 atoms, 9×9×9 k-mesh): from 13 s (bands at 114 k-points) to 25 s (bands at 320 k-points) on 4 vCPUs (AMD EPYC), summing to 57 s.", "BoltzTraP2, band interpolation and Boltzmann transport, 2 runs (4 atoms, 4 bands): 8 s (288 irreducible k-points) and 10 s (114 irreducible k-points) on 4 vCPUs (AMD EPYC).", "Together these used 5.0 vCPU-minutes."]}}